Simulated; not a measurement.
{"formula": "InS", "space_group": "Pnnm", "property": "infrared spectrum", "method": {"name": "r²SCAN, from the harmonic vibrations at Γ and the Born charges", "program": "dft", "known_error": "In our tests of r²SCAN on 200 measured infrared and Raman lines of 41 crystals, half of the frequencies were within 1.6% and nine in ten within 7%, soft ones worst, but no intensity was compared with a measurement."}, "notes": ["The lines are at their harmonic, transverse frequencies. Stability away from Γ wasn't calculated. Only some are described one by one, mostly the strongest. Intensities are areas, averaged over directions and for a mole of the formula as it's written. A relative one has the largest as 100, and is null where symmetry forbids the line. Brackets give the direction of the field that is absorbed. Only the main shares of the kinetic energy are given. A line with no motion named may still stretch bonds.", "The remaining notes are on the crystal's structure and ground state.", "The gap in r²SCAN is typically 20 to 30% too narrow, by our tests."], "caution": "The crystal's structure or ground state is in some doubt; see the notes after the results.", "structure": {"cell": {"a": 4.706, "b": 10.657, "c": 3.964}, "sites": [["In", "4g", 0.124, 0.1194, 0], ["S", "4g", 0.0419, 0.6552, 0]], "relaxed_in": "r²SCAN", "starting_structure": "a measured one from the Crystallography Open Database"}, "values": {"infrared_active_lines": 7, "strongest_line_cm-1": 229, "its_intensity_km_per_mol": 289, "total_intensity_km_per_mol": 806, "highest_polar_longitudinal_frequency_cm-1": 322, "lines": [{"frequency_cm-1": 41, "symmetry": "B2g", "relative_intensity": null, "raman_active": true, "kinetic_energy": "In 81%, S 19%"}, {"frequency_cm-1": 84, "symmetry": "B2u (∥ b)", "relative_intensity": 3, "raman_active": false, "kinetic_energy": "In 88%"}, {"frequency_cm-1": 98, "symmetry": "B3u (∥ a)", "relative_intensity": 6, "raman_active": false, "kinetic_energy": "In 82%, S 18%"}, {"frequency_cm-1": 194, "symmetry": "B3u (∥ a)", "relative_intensity": 34, "raman_active": false, "kinetic_energy": "S 69%, In 31%"}, {"frequency_cm-1": 223, "symmetry": "B2u (∥ b)", "relative_intensity": 51, "raman_active": false, "kinetic_energy": "S 75%, In 25%"}, {"frequency_cm-1": 229, "symmetry": "B1u (∥ c)", "relative_intensity": 100, "raman_active": false, "kinetic_energy": "S 78%, In 22%", "motion": "stretches In–S"}, {"frequency_cm-1": 285, "symmetry": "B2u (∥ b)", "relative_intensity": 50, "raman_active": false, "kinetic_energy": "S 91%", "motion": "stretches In–S"}, {"frequency_cm-1": 289, "symmetry": "B3u (∥ a)", "relative_intensity": 35, "raman_active": false, "kinetic_energy": "S 92%", "motion": "stretches In–S"}, {"frequency_cm-1": 338, "symmetry": "B1g", "relative_intensity": null, "raman_active": true, "kinetic_energy": "S 79%, In 21%", "motion": "stretches In–S"}], "all_absorbing_lines_cm-1": [84, 98, 194, 223, 229, 285, 289], "their_relative_intensities": [3, 6, 34, 51, 100, 50, 35]}, "ground_state": {"method": "r²SCAN", "program": "dft", "energy_above_hull_meV_per_atom": 0, "magnetic_order": "none"}, "notes_on_the_results": {"notes": ["By symmetry, the optical modes are 4Ag + 4B1g + 2B2g + 2B3g, seen in Raman spectra alone; B1u + 3B2u + 3B3u, seen in infrared spectra alone; and 2Au, seen in neither.", "The Born charges, as means over directions and each element's atoms, are 2.57 for In and −2.57 for S.", "The remaining notes are on the crystal's structure and ground state.", "Its volume ends 7% larger than in the measured structure from which it began, which is beyond the usual error."]}, "run_times": {"this_property": ["r²SCAN DFPT Γ-point phonons, permittivity and Born charges with their ground state (8 atoms, 80 k-points, 320-point k-mesh for the field's response in a reduced basis): 2.3 min on 16 vCPUs (AMD EPYC)."]}}